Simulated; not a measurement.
{"formula": "YGaO3", "space_group": "P6_3cm", "property": "effective masses", "method": {"name": "r²SCAN without spin–orbit coupling or phonons, as the bare bands' conductivity masses, averaged over each edge's carriers at 300 K", "program": "The DFT code and BoltzTraP2 26.3.1"}, "notes": ["A carrier's mass is the harmonic mean over directions.", "The distance to the next band is the least at one k-point, among the states within 0.1 eV of the edge.", "Coordinates of k are in the reciprocal axes of the conventional cell.", "The remaining notes are on the crystal's structure and ground state.", "A real form can lie above another if it is made at high pressure or temperature. DFT can also misrank two forms, as r²SCAN puts rutile above anatase, and hcp Co above bcc.", "The gap in r²SCAN is typically 20 to 30% too narrow, by our tests."], "caution": "Some of these results are doubtful; see the notes after them.", "values": {"electron_mass_mₑ": 0.41, "electron_masses_by_direction_mₑ": {"in the ab plane": 0.39, "along c": 0.46}, "electron_density_of_states_mass_mₑ": 0.41, "effective_density_of_conduction_states_at_300_K_per_cm3": 6.6e+18, "conduction_bottom_at": "Γ", "distance_to_the_next_conduction_band_eV": 0.94, "hole_mass_mₑ": 3.8, "hole_masses_by_direction_mₑ": {"in the ab plane": 5.8, "along c": 2.3}, "hole_density_of_states_mass_mₑ": 13, "effective_density_of_valence_states_at_300_K_per_cm3": 1.2e+21, "valence_top_at": "Γ", "distance_to_the_next_valence_band_eV": 0.0}, "structure": {"cell": {"a": 6.052, "c": 11.623}, "sites": [["Y", "2a", 0, 0, 0], ["Y", "4b", "1/3", "2/3", 0.0408], ["Ga", "6c", 0.3343, 0, 0.2743], ["O", "2a", 0, 0, 0.2957], ["O", "4b", "1/3", "2/3", 0.2566], ["O", "6c", 0.3071, 0, 0.1124], ["O", "6c", 0.3591, 0, 0.4353]], "relaxed_in": "r²SCAN", "starting_structure": "a calculated one from the Materials Project"}, "ground_state": {"method": "r²SCAN", "program": "dft", "energy_above_hull_meV_per_atom": 38, "magnetic_order": "none"}, "notes_on_the_results": {"notes": ["HSE06 puts the valence top near k = (0.42, 0, 0), so the holes' masses may differ from these.", "The remaining notes are on the crystal's structure and ground state.", "Another structure of this formula, one built by analogy in space group Pnma, lies 7 meV per atom below the crystal."], "on_the_method": {"known_error": "We have no test on bands as narrow as its holes', whose masses depend strongly on the functional, and whose real carriers often hop as small polarons, while in our tests the electrons' masses of 12 semiconductors were 8% off HSE06's."}}, "run_times": {"this_property": ["r²SCAN single point with band energies, 6 runs (30 atoms, 32 k-points): from 13 s (bands at 24 k-points) to 2.5 min (bands at 320 k-points) on 16 vCPUs, summing to 7.0 min.", "BoltzTraP2, band interpolation and Boltzmann transport (30 atoms, 15 bands, 458 irreducible k-points): 27 s on 4 vCPUs (AMD EPYC).", "Together these used 1.9 vCPU-hours."]}}